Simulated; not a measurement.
{"formula": "RbLiI2Br6", "space_group": "P1", "property": "plasma frequency and Fermi velocity", "method": {"name": "r²SCAN+rVV10", "program": "The DFT code and BoltzTraP2 26.3.1", "known_error": "In our tests on 28 metals, its plasma frequencies missed the measured ones by 13% in the median and were mostly too high, most of all in the magnets Fe and FeSn, at 1.7 and 2.6 times the measured."}, "notes": ["BoltzTraP2 interpolated the bands from 902 irreducible k-points. The sums over the Fermi surface are at 300 K, without spin–orbit coupling. The plasma frequency is Drude's, unscreened. All electrons are taken to have one mean free path λ, which isn't calculated. Correlations that make electrons heavier are left out.", "These are the figures of the magnetic order that is given, and can change much with that order.", "The remaining notes are on the crystal's structure and ground state.", "Without a U, r²SCAN+rVV10 can turn an insulating oxide or halide with moments into a metal.", "r²SCAN+rVV10 can give a metal moments that are too large, or that the real one lacks, and can choose the wrong order."], "caution": "Some of these results are doubtful; see the notes after them.", "values": {"plasma_frequency_eV": 3.18, "rms_fermi_velocity_1e5_m_per_s": 11.6, "resistivity_times_mean_free_path_1e-16_ohm_m2": 56.2, "lowest_plasma_frequency_eV": 0.02, "highest_plasma_frequency_eV": 5.51, "resistivity_times_mean_free_path_along_best_axis_1e-16_ohm_m2": 18.8, "resistivity_times_mean_free_path_along_worst_axis_1e-16_ohm_m2": null}, "structure": {"cell": {"a": 6.065, "b": 8.065, "c": 8.389, "alpha": 68.23, "beta": 81.04, "gamma": 67.68}, "sites": [["Rb", "1a", 0, 0, 0], ["Li", "1a", 0.5671, 0.4348, 0.4785], ["I", "1a", 0.3379, 0.2167, 0.2687], ["I", "1a", 0.6544, 0.7936, 0.7151], ["Br", "1a", 0.1614, 0.7833, 0.7053], ["Br", "1a", 0.1857, 0.559, 0.3091], ["Br", "1a", 0.5164, 0.8716, 0.2335], ["Br", "1a", 0.4805, 0.1423, 0.7458], ["Br", "1a", 0.8148, 0.4433, 0.6955], ["Br", "1a", 0.8249, 0.2379, 0.284]], "relaxed_in": "r²SCAN+rVV10", "starting_structure": "a calculated one from the Alexandria database"}, "ground_state": {"method": "r²SCAN+rVV10", "program": "dft", "energy_above_hull_meV_per_atom": 81, "magnetic_order": "ferromagnetic", "kind_of_order_is_decided_in_this_method": false}, "notes_on_the_results": {"notes": ["The plasma frequency is 5.51 eV along a, 0.14 at 20° from the normal to the ac plane and 0.02 normal to the ab plane, with a root mean square of 3.18.", "The resistivity times λ is 18.8 × 10⁻¹⁶ Ω m² along a, 30000 at 20° from the normal to the ac plane and over 100000 normal to the ab plane, with a harmonic mean of 56.2. A product of over 999 isn't given as a value, since it is only rough, and the k-mesh's noise can make it far too low.", "The mean plasma frequency is 2.22 eV for the majority spin and 2.27 eV for the minority spin, which add in squares. In these sums the two spins have 0.05 and 0.05 states per eV and atom, with root-mean-square velocities of 11.4 and 11.9 × 10⁵ m/s. With one relaxation time, the current's spin polarisation is 2%, in favour of the minority spin.", "A plasma frequency under 0.2 eV may be mostly the k-mesh's noise.", "Its free electrons move almost only along one direction. Such a metal often opens a gap by a Peierls distortion, which needs a larger cell or less symmetry than the relaxation allows.", "The remaining notes are on the crystal's structure and ground state.", "The crystal's relaxation moved far from the starting structure.", "The magnetic order is undecided, since no order with opposed spins was tried."]}, "run_times": {"this_property": ["r²SCAN+rVV10 single point with band energies, 5 runs (10 atoms, 280 k-points, spin-polarised): from 49 s (bands at 122 k-points) to 2.8 min (bands at 902 k-points) on 16 vCPUs, summing to 8.1 min.", "BoltzTraP2, band interpolation and Boltzmann transport, 3 runs (10 atoms, 4 bands): from 3 s (122 irreducible k-points) to 5 s (902 irreducible k-points) on 4 vCPUs (AMD EPYC), summing to 11 s.", "Together these used 2.2 vCPU-hours."]}}